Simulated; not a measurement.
{"formula": "CaCd3I8", "space_group": "R-3m", "property": "relaxed structure and formation energy", "method": {"name": "r²SCAN+rVV10", "program": "our DFT code", "known_error": "On layered crystals in our tests, it missed measured formation enthalpies by 0.08 eV per atom and volumes by 1.9% on average. Its competing phases and elements may have used any of our builds. Put on one zero, their energies agreed within 0.13 meV per atom in nine of ten, but about one magnetic run in fifty ended in another state."}, "notes": ["A learned potential took the relaxation's first steps, and DFT finished it. No distortion of lower symmetry was looked for, except any that an order of spins or orbitals brings, so the crystal may be unstable against one.", "The values with spin–orbit coupling rest on a further run, with no atom moved. All the others leave it out. In our tests on six compounds, our DFT code and VASP differed by 0.01 eV per atom on average in the coupling's effect on the formation energy.", "The hull is built from a list of measured and predicted phases of these elements, in the same method. Most of those were relaxed by a learned potential and then loosely by DFT, which in a few left the potential's cell as it was.", "A label such as I1 counts that element's sites, in the structure's order.", "The formation energy is relative to fcc Ca, hcp Cd and solid I₂.", "Our list of phases has no other structure of this formula, so none was compared.", "The gap of a halide in r²SCAN+rVV10 is typically 25 to 35% too narrow, by our tests.", "With spin–orbit coupling a gap in r²SCAN+rVV10 is usually too narrow, so it needn't be nearer the real one than the gap without."], "values": {"formation_energy_eV_per_atom": -0.984, "energy_above_hull_meV_per_atom": 10, "cohesive_energy_eV_per_atom": 2.47, "band_gap_eV": 2.52, "gap_is_direct": false, "least_direct_gap_eV": 2.58, "density_g_per_cm3": 5.2, "volume_Å3_per_atom": 37.09, "magnetic_order": "none", "formation_energy_with_spin_orbit_eV_per_atom": -0.969, "band_gap_with_spin_orbit_eV": 2.26, "least_direct_gap_with_spin_orbit_eV": 2.28, "dimensions_of_bonding": 2, "is_polar": false, "nearest_neighbours_Å": {"Cd–I": 3.01, "Ca–I": 3.1}, "neighbours": {"Ca": "6 I at 3.10 Å [CaI₆ octahedron]", "Cd": "6 I at 3.01 Å [CdI₆ octahedron]", "I1": "3 Cd at 3.01 Å", "I2": "2 Cd at 3.01 Å and 1 Ca at 3.10 Å"}, "lowest_mixture_of_other_formulas": [{"formula": "CdI2", "space_group": "P6_3mc", "share_of_atoms": 0.75, "formation_energy_eV_per_atom": -0.71, "structure_is_from": "the Materials Project"}, {"formula": "CaI2", "space_group": "P-3m1", "share_of_atoms": 0.25, "formation_energy_eV_per_atom": -1.849, "structure_is_from": "the Materials Project"}], "energy_above_that_mixture_meV_per_atom": 10}, "structure": {"cell": {"a": 8.596, "c": 20.865}, "sites": [["Ca", "3a", 0, 0, 0], ["Cd", "9e", 0.5, 0, 0], ["I", "6c", 0, 0, 0.2518], ["I", "18h", 0.1618, 0.8382, 0.5828]], "relaxed_in": "r²SCAN+rVV10", "before_relaxation": {"source": "a calculated one from the Alexandria database", "space_group": "R-3m", "cell": {"a": 8.732, "c": 22.769}, "sites": [["Ca", "3a", 0, 0, 0], ["Cd", "9e", 0.5, 0, 0], ["I", "6c", 0, 0, 0.2583], ["I", "18h", 0.162, 0.838, 0.5893]]}}, "notes_on_the_results": {"notes": ["Through its 6 I, Ca shares edges with 6 Cd. Through its 6 I, Cd shares edges with 2 Ca and 4 Cd.", "The strongest bonds, judged by their lengths, form layers, and the shortest contact between those is I–I at 4.21 Å.", "No moments survive from a start with parallel spins.", "The band gap is indirect, from a point near k = (0.27, 0.2, 0.07) to Γ. The least direct gap lies at Γ. Here k is in the reciprocal axes of the conventional cell."]}, "run_times": {"relaxation_and_ground_state": ["The learned potential PET-MAD, first guess at the structure, which DFT may not use (12 atoms): 13 s on 4 vCPUs (Intel Xeon).", "Our DFT code, r²SCAN+rVV10 single point, 2 runs (12 atoms): 15 s (16 k-points) and 27 s (3×3×3 k-mesh, spin-polarised) on 4 vCPUs (Intel Xeon).", "Our DFT code, r²SCAN+rVV10 relaxation (12 atoms, 3×3×3 k-mesh, 6 steps): 25 s on 4 vCPUs (Intel Xeon).", "Our DFT code, r²SCAN+rVV10 relaxation (12 atoms, 108 k-points, 2 steps): 13 s on 16 vCPUs (Intel Xeon).", "Our DFT code, r²SCAN+rVV10 single point with band energies (12 atoms, 3×3×3 k-mesh, bands at 36 k-points): 16 s on 16 vCPUs (Intel Xeon).", "Our DFT code, r²SCAN+rVV10 single point with band energies (12 atoms, 3×3×3 k-mesh, bands at 11 k-points): 21 s on 4 vCPUs (Intel Xeon).", "Our DFT code, r²SCAN+rVV10+SOC single point with band energies, 2 runs (12 atoms, 16 k-points): 13 s (with a search for the band edges over many further k-points) and 15 s (bands at 10 k-points) on 16 vCPUs (Intel Xeon).", "Together these used 22 vCPU-minutes."]}}